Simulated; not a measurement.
{"formula": "Sr2AuScO6", "space_group": "Fm-3m", "property": "lattice thermal conductivity", "of": {"temperature_K": 300}, "method": {"name": "harmonic phonons by finite displacements in r²SCAN", "program": "Our DFT code for the forces and phonopy 4.13 for the interpolation, with our own scripts for the force constants and sums", "known_error": "In our tests of r²SCAN, 11 of 136 crystals with a measured structure had an imaginary mode, and in 7 crystals whose lowest mode was at 20i to 73i cm⁻¹, VASP's lay within 9 cm⁻¹ of it."}, "notes": ["The values leave out spin–orbit coupling.", "The remaining notes are on the crystal's structure and ground state.", "In our tests on compounds of Rh, Ir, Pd, Pt or Au with oxygen or a halogen, the gap in r²SCAN was typically 30 to 50% narrower than HSE06's, which may itself be too wide."], "caution": "Some of these results are doubtful; see the notes after them.", "structure": {"cell": {"a": 8.029}, "sites": [["Sr", "8c", 0.25, 0.25, 0.25], ["Au", "4a", 0, 0, 0], ["Sc", "4b", 0.5, 0.5, 0.5], ["O", "24e", 0.2453, 0, 0]], "relaxed_in": "r²SCAN", "starting_structure": "a calculated one from the Alexandria database"}, "values": {"conductivity_W_per_m_K": null}, "ground_state": {"method": "r²SCAN", "program": "our DFT code", "energy_above_hull_meV_per_atom": 36, "magnetic_order": "none"}, "notes_on_the_results": {"notes": ["No conductivity was calculated, since the Boltzmann equation needs every phonon to be real.", "There are imaginary modes at 3 of the 6 wavevectors that were calculated. The lowest calculated mode is 143i cm⁻¹ at Γ. It has 100% of its kinetic energy on O. O moves furthest. So the crystal would distort at 0 K, unless zero-point motion prevents it. Heat can make such a structure stable, which harmonic phonons can't show."]}, "run_times": {"this_property": ["Our DFT code, r²SCAN single point (10 atoms, 256 k-points): 9 s on 4 vCPUs (Intel Xeon).", "Our DFT code, r²SCAN single point, 24 runs: from 11 s (10 atoms, 256 k-points) to 93 s (40 atoms, 64 k-points) on 16 vCPUs (Intel Xeon), summing to 14 min.", "Our DFT code, r²SCAN DFPT permittivity and Born charges with their ground state (10 atoms, 5×5×5 k-mesh, 7×7×7 k-mesh for the density and further k-points of its own for the field's response): 45 s on 4 vCPUs (Intel Xeon).", "phonopy, phonon spectrum and thermal properties from given force constants (10 atoms): 2 s on 4 vCPUs (AMD EPYC).", "phonopy, phonon density of states from given force constants (10 atoms): 2 s on 4 vCPUs (AMD EPYC).", "Together these used 3.9 vCPU-hours."]}}